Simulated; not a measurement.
{"formula": "Fe2VSe4", "space_group": "Cm", "property": "one free layer's structure and bands, and the energy to peel it off the crystal", "method": {"name": "r²SCAN+rVV10", "program": "dft", "known_error": "Layers with moments or a Hubbard U are all but untested against measurement, and in our tests of r²SCAN+rVV10 on others its exfoliation energies lay within the wide scatter of measurements for three crystals and 35% under the one measurement for a fourth, and of gapless layers only graphene has been compared, whose work function it put 0.3 eV too low."}, "notes": ["The layer is polar, so its work functions are for its lower face and then its upper one, by the heights in its structure.", "The layer's values leave out spin–orbit coupling.", "The free layer keeps the order of spins that it has within the crystal, and no other was tried.", "r²SCAN can give a metal moments that the real one lacks, so the layer's may be false, and so may the bands that it has with them.", "The shortest contact between the crystal's layers is Se–Se.", "The layer was relaxed with about 14 Å of vacuum between its images, keeping its symmetry, and wasn't tested for distortions or unstable vibrations. Its cell is converged to about 0.3% by its stress, with any steps made between relaxations in fixed cells.", "The space group and the ground state are the bulk crystal's, as are the sizes of the errors in the later notes, though their warnings about the method hold for the layer too.", "The remaining notes are on the crystal's structure and ground state.", "Without a U, r²SCAN+rVV10 can turn an insulating sulfide or selenide with moments into a metal, as r²SCAN did GaV₄S₈ in our tests, though most such metals had no gap in HSE06 either.", "r²SCAN+rVV10 can give a metal moments that are too large, or that the real one lacks, and can choose the wrong order."], "caution": "The crystal's structure or ground state is in some doubt; see the notes after the results.", "structure": {"free_layer": {"layer_group_in_its_standard_setting": "cm11", "cell": {"a": 3.453, "b": 13.219, "gamma": 90.0}, "columns": ["element", "x", "y", "height_Å", "moment_within_its_sphere_μB"], "atoms": [["Fe", 0.0, 0.3547, -0.204, 3.01], ["Fe", 0.5, 0.8547, -0.204, -3.01], ["Fe", 0.0, 0.0195, 0.483, 2.85], ["Fe", 0.5, 0.5195, 0.483, -2.85], ["V", 0.0, 0.6938, -0.204, 1.5], ["V", 0.5, 0.1938, -0.204, -1.5], ["Se", 0.0, 0.2341, -1.87, 0.1], ["Se", 0.5, 0.7341, -1.87, -0.1], ["Se", 0.0, 0.5139, -1.303, 0.01], ["Se", 0.5, 0.0139, -1.303, -0.01], ["Se", 0.0, 0.8443, 1.436, -0.06], ["Se", 0.5, 0.3443, 1.436, 0.06], ["Se", 0.0, 0.5936, 1.87, -0.02], ["Se", 0.5, 0.0936, 1.87, 0.02]], "relaxed_in": "r²SCAN+rVV10"}, "bulk_crystal": {"cell": {"a": 13.212, "b": 3.464, "c": 7.345, "beta": 118.43}, "sites": [["Fe", "2a", 0, 0, 0], ["Fe", "2a", 0.3084, 0, 0.8977], ["V", "2a", 0.6463, 0, 0.8963], ["Se", "2a", 0.1194, 0, 0.6415], ["Se", "2a", 0.4205, 0, 0.7231], ["Se", "2a", 0.6304, 0, 0.2163], ["Se", "2a", 0.8636, 0, 0.15]], "relaxed_in": "r²SCAN+rVV10", "starting_structure": "a calculated one from the Alexandria database"}}, "values": {"exfoliation_energy_meV_per_Å2": 18.7, "exfoliation_energy_meV_per_atom": 61, "layer_band_gap_eV": 0.0, "layer_states_at_fermi_level_per_eV_per_atom": 0.44, "layer_work_function_eV": [5.12, 5.23], "layer_step_in_vacuum_level_eV": 0.1, "layer_magnetic_order": "antiferromagnetic", "layer_thickness_between_outermost_nuclei_Å": 3.74, "layer_strain_when_freed_percent": {"least": -0.3, "greatest": 0.1}, "layer_spacing_in_the_crystal_Å": 6.46, "shortest_contact_between_layers_Å": 3.58}, "ground_state": {"method": "r²SCAN+rVV10", "program": "dft", "energy_above_hull_meV_per_atom": 97, "magnetic_order": "antiferromagnetic"}, "notes_on_the_results": {"notes": ["The cell given is the layer's magnetic one, with 2 times the area of its chemical cell.", "The remaining notes are on the crystal's structure and ground state.", "The crystal's relaxation began in space group P1 with 7 atoms in the primitive cell, and ended within 0.03 Å of the higher symmetry of space group Cm.", "Another structure of this formula, one from the Materials Project in space group Cm too but with its atoms arranged differently, lies 55 meV per atom below the crystal.", "Another structure of this formula, one from the Materials Project in space group C2/m, lies 36 meV per atom below the crystal."]}, "run_times": {"this_property": ["r²SCAN+rVV10 single point, 12 runs (14 atoms, spin-polarised): from 22 s (80 k-points, cell with vacuum) to 2.8 min (880 k-points) on 16 vCPUs (AMD EPYC), summing to 24 min.", "r²SCAN+rVV10 relaxation in a fixed cell, 4 runs (14 atoms, 80 k-points, spin-polarised, cell with vacuum, 4 steps): 30 to 52 s each on 16 vCPUs (AMD EPYC), summing to 2.7 min.", "r²SCAN+rVV10 single point with band energies (14 atoms, 80 k-points, bands at 111 k-points, spin-polarised, cell with vacuum): 1.9 min on 16 vCPUs (AMD EPYC).", "Together these used 7.8 vCPU-hours."]}}